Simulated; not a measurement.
{"layers_of": "CO", "formula": "CO", "series": "Only the coverage changes.", "face": "Ti₅Si₃(0001)", "about": "Part of a network of reactions for the thermal atomic layer deposition of Ti5Si3 on itself. The slab was cut from the crystal at rev-vdW-DF2's lattice (a = 7.444, c = 5.105 Å), and is 7.7 Å thick, with its lowest 53% of atoms held and Si and Ti outermost. In rev-vdW-DF2 it had the lowest surface energy of 13 endings of 3 low-index faces that aren't polar, each in its smallest cell, at chemical potentials midway between those of the film's equilibria with its two neighbouring solids. It's a magnet in rev-vdW-DF2, with up to 0.3 μB on an atom, and the learned potentials that proposed its structures take no spin. In rev-vdW-DF2's tests of this slab with Cl, CO and an adatom, a finer k-mesh than the energies' moved an energy of adsorption by up to 0.005 eV (0.2%), and more held layers by 0.08 eV (3.8%), where the percentages are of those energies' mean size. The moments lie in the slab's held underside, and the calculated crystal has none. They vary by a few μB a cell with the method and the k-mesh, at little cost in energy. r²SCAN+rVV10 would make the clean slab a stronger magnet, and 10 meV an atom lower than without spin, but that state isn't used.", "method": "Plane-wave PAW DFT in our DFT code. rev-vdW-DF2 made the structures and vibrations, from starts that learned potentials proposed, and r²SCAN+rVV10, optB88-vdW and RPBE are single points on those structures. optB88-vdW is close kin to rev-vdW-DF2, so their agreement shows little. RPBE has no dispersion, so it binds large fragments too weakly, to the slab and to each other. A star marks what is adsorbed. Energies are electronic, with no zero-point energy unless they say so. PET-MAD ran with D3 dispersion. The slab is Ti54Si36, with its lowest 48 atoms held, in a cell of 1.44 nm² by 25 Å, with a dipole correction. Its k-mesh is 2×2 shifted for structures and 3×3 shifted for energies, which are extrapolated from a Gaussian smearing of 0.2 eV. Each energy had a search for lower electronic states. rev-vdW-DF2's also tested for a magnet, and the other methods have spin only where it found one. Each layer is the lowest that was found with every copy whole and touching the slab, and with no atom of the slab over about 1.8 Å from its site. It has to repeat with the cell, so an order that doesn't fit is missed. Copies may not come within bonding distance, of about 1.25 single bonds, except by metal, Si or B atoms, or as bare P. Nothing here tests a layer against breaking up, or against a compound of the film.", "known_errors": ["Against 9 binding energies of H, O and small molecules on Ru, Rh and Ir, derived from measurements, the mean absolute error was 0.33 eV (29% of the mean size) in rev-vdW-DF2, 0.49 (43%) in r²SCAN+rVV10, 0.33 (29%) in optB88-vdW and 0.29 (25%) in RPBE. In rev-vdW-DF2, all of them were too strong. RPBE's error is mostly that of NH₃ and two alkanes, which it binds too weakly or not at all. In rev-vdW-DF2, 7 differences between them of over 0.2 eV (0.61 on average) were 25% off, and 100% had the right sign. So rev-vdW-DF2 missed our pass mark (0.2 eV and 25%, with differences under 50% off and 85% right in sign). Trends between faces are barely tested. No measured case had a halogen, a precursor or a large ligand, or was on Mo or a compound.", "Against the 7 densest layers seen in vacuum on Ru and Rh, the mean absolute error was 0.10 of a layer (17% of the mean size) in rev-vdW-DF2, 0.14 (23%) in r²SCAN+rVV10, 0.10 (17%) in optB88-vdW and 0.08 (14%) in RPBE. Ours end where one more molecule binds by under 30 kT, partly at assumed temperatures, and Cl's and Br's were 56% and 31% too dense in rev-vdW-DF2, though slow sticking may limit the measured ones. Against 2 measured falls of binding with coverage on Ru, the mean absolute error was 0.18 eV (41% of the mean size) in rev-vdW-DF2, 0.15 (34%) in r²SCAN+rVV10, 0.18 (40%) in optB88-vdW and 0.07 (16%) in RPBE. So rev-vdW-DF2 met our pass mark (20% in the layers, and 0.2 eV and 50% in the falls). No measured case was of a large ligand, or on Mo or a compound.", "For 42 random fragments and faces, a search twice as long from another seed differed by 0.010 eV a copy on average over 216 counts (4% of their mean change with coverage), and 0.24 at worst, where no atom of the slab had moved by over 0.8 Å. Where one had, it was 0.037 eV a copy on average over 69 counts (11% of their mean change with coverage), and 0.23 at worst.", "In 54 random cases with no spin in the narrower cells, VASP's r²SCAN+rVV10 gave the changes in a copy's mean energy with coverage within 0.011 eV of this program's on average (2.4% of their mean size), and 0.05 eV at worst."], "search": "At each count the learned potential PET-MAD began 48 to 96 relaxations, of ordered and random arrangements and of changes to the lowest. Another learned potential also ranked the lowest, with short anneals. DFT relaxed up to 4 of each count, and a lower one may exist.", "reaction": "CO(g) → CO*", "how_to_read": "A further copy's energy is the mean for those added since the row before. Structures have z from the clean slab's highest atom. Only the last listed copy vibrates, with everything else still, and it needn't be a typical one.", "clean_face_in_rev-vdW-DF2": {"sides_Å": [[12.89, 0.0], [-6.45, 11.17]], "repeats_of_its_smallest_cell": 3, "work_function_eV": 4.54, "highest_atoms_Å": "Ti 4.30 7.44 -1.13; Ti 4.30 0.00 -1.13; Ti -2.15 3.72 -1.13; Ti 2.15 3.72 -1.13; Ti -4.30 7.44 -1.14; Ti 8.60 0.00 -1.13; Ti 0.00 5.57 -0.20; Ti 6.45 9.29 -0.20; Ti 6.45 1.84 -0.20; Ti 4.82 4.66 -0.20; Ti -1.62 8.38 -0.20; Ti 11.27 0.94 -0.21; Ti 1.63 8.38 -0.20; Ti 1.63 0.94 -0.20; Ti 8.08 4.66 -0.20; Si 0.00 2.87 0.00; Si 6.45 6.60 0.00; Si 0.00 10.32 0.00; Si 2.49 6.01 0.00; Si -3.96 9.73 0.00; Si 8.94 2.28 0.00; Si 3.96 9.73 0.00; Si 3.96 2.28 0.00; Si -2.49 6.01 0.00"}, "layers": [{"copies": 1, "per_nm²": 0.7, "each_further_copy_eV": {"rev-vdW-DF2": -2.62, "r²SCAN+rVV10": -2.76, "optB88-vdW": -2.53, "RPBE": -1.8, "range": "0.96 eV, 40% of their mean size (0.23 eV without RPBE)", "signs": "agree"}, "in_rev-vdW-DF2": {"copies_by_their_bonds": {"C to 3 Ti; O to 2 Ti": 1}, "bonds_to_the_slab_Å": {"C–Ti": "1.92 to 2.23", "O–Ti": "2.21"}, "mean_bader_charge_e": -1.37, "work_function_eV": 4.68, "moment_of_the_cell_μB": {"clean": 2.07, "with_it": 1.28}, "largest_move_of_a_slab_atom_Å": 0.32, "the_last_copy's_wavenumbers_cm-1": "194 221 421 425 447 1324", "structure_Å": "C 0.00 7.16 1.00; O 0.00 8.35 1.49"}}, {"copies": 4, "per_nm²": 2.8, "each_further_copy_eV": {"rev-vdW-DF2": -2.07, "r²SCAN+rVV10": -2.15, "optB88-vdW": -2.01, "RPBE": -1.39, "range": "0.76 eV, 40% of their mean size (0.14 eV without RPBE)", "signs": "agree"}, "mean_of_all_copies_eV": {"rev-vdW-DF2": -2.21, "r²SCAN+rVV10": -2.3, "optB88-vdW": -2.14, "RPBE": -1.5}, "in_rev-vdW-DF2": {"copies_by_their_bonds": {"C to 3 Ti; O to 2 Ti": 3, "C to 1 Ti": 1}, "bonds_to_the_slab_Å": {"C–Ti": "1.92 to 2.26", "O–Ti": "2.21 to 2.29"}, "to_the_nearest_other_copy_Å": "2.70 to 5.74", "work_function_eV": 5.01, "moment_of_the_cell_μB": {"clean": 2.07, "with_it": 1.2}, "largest_move_of_a_slab_atom_Å": 0.29, "the_last_copy_is_bonded": "C to 1 Ti", "the_last_copy's_wavenumbers_cm-1": "41 70 302 358 413 1975", "structure_Å": "C -0.09 7.19 1.04; O -0.08 8.35 1.55; C 6.45 3.44 1.05; O 6.44 4.61 1.54; C 6.70 11.34 1.04; O 5.67 10.76 1.53; C 0.58 4.70 1.87; O 0.88 4.31 2.91"}}, {"copies": 6, "per_nm²": 4.2, "each_further_copy_eV": {"rev-vdW-DF2": -1.11, "r²SCAN+rVV10": -1.14, "optB88-vdW": -1.11, "RPBE": -0.73, "range": "0.41 eV, 40% of their mean size (0.03 eV without RPBE)", "signs": "agree"}, "mean_of_all_copies_eV": {"rev-vdW-DF2": -1.84, "r²SCAN+rVV10": -1.91, "optB88-vdW": -1.8, "RPBE": -1.24}, "in_rev-vdW-DF2": {"copies_by_their_bonds": {"C to 1 Ti": 3, "C to 3 Ti; O to 2 Ti": 2, "C to 2 Ti; O to 1 Ti": 1}, "bonds_to_the_slab_Å": {"C–Ti": "1.92 to 2.25", "O–Ti": "2.13 to 2.25"}, "to_the_nearest_other_copy_Å": "2.58 to 4.65", "work_function_eV": 5.26, "moment_of_the_cell_μB": {"clean": 2.07, "with_it": 1.21}, "largest_move_of_a_slab_atom_Å": 0.33, "the_last_copy_is_bonded": "C to 1 Ti", "the_last_copy's_wavenumbers_cm-1": "42 58 274 354 364 1992", "structure_Å": "C -0.60 7.07 1.23; O -1.17 7.92 1.94; C 6.47 3.42 1.03; O 6.46 4.60 1.52; C 6.65 11.28 1.02; O 5.63 10.71 1.53; C 0.57 4.87 1.90; O 0.84 4.54 2.97; C 2.25 1.60 1.92; O 2.54 1.90 3.00; C 1.69 9.04 1.84; O 1.80 9.44 2.91"}}, {"copies": 22, "per_nm²": 15.3, "mean_of_all_copies_eV": {"rev-vdW-DF2": -0.9, "r²SCAN+rVV10": -0.95, "optB88-vdW": -0.87, "RPBE": -0.21}, "in_rev-vdW-DF2": {"copies_by_their_bonds": {"C to 1 Ti": 14, "C to 1 Si": 2, "C to 1 Si and 3 Ti; O to 1 Ti": 1, "C to 5 Ti; O to 3 Ti": 1, "C to 3 Ti; O to 2 Ti": 1, "C to 2 Si and 2 Ti": 1, "C to 1 Si and 1 Ti": 1, "C to 1 Si and 2 Ti; O to 1 Ti": 1}, "bonds_to_the_slab_Å": {"C–Si": "1.94 to 2.37", "C–Ti": "1.88 to 2.47", "O–Ti": "2.02 to 2.28"}, "to_the_nearest_other_copy_Å": "2.04 to 2.66", "mean_bader_charge_e": -0.54, "work_function_eV": 6.02, "moment_of_the_cell_μB": {"clean": 2.07, "with_it": 1.02}, "largest_move_of_a_slab_atom_Å": 0.88, "the_last_copy_is_bonded": "C to 1 Si and 2 Ti; O to 1 Ti", "the_last_copy's_wavenumbers_cm-1": "283 303 431 444 468 1355", "structure_Å": "C -1.10 5.05 2.34; O -1.46 4.83 3.40; C 0.32 0.96 2.18; O -0.07 0.99 3.27; C 1.34 3.40 0.69; O 0.93 3.80 1.83; C 10.40 -0.04 1.95; O 10.02 -0.43 2.96; C 8.79 5.34 1.63; O 8.98 5.57 2.75; C 7.26 0.75 1.53; O 7.60 0.36 2.57; C 0.02 7.43 -1.35; O 0.00 7.18 0.07; C 2.53 1.82 2.24; O 2.76 2.21 3.30; C 6.00 9.50 1.83; O 5.92 9.40 2.98; C 6.56 3.43 0.91; O 6.48 4.50 1.54; C -1.99 7.78 1.90; O -2.00 7.65 3.04; C -4.29 10.79 2.07; O -4.09 10.25 3.07; C 1.03 6.09 2.26; O 1.43 6.32 3.31; C 3.10 7.88 1.25; O 3.72 7.70 2.24; C 5.51 1.97 1.85; O 5.30 2.18 2.98; C 7.85 8.46 1.01; O 8.30 8.00 2.03; C 6.18 6.74 2.21; O 6.06 6.54 3.32; C 3.94 4.73 1.65; O 3.59 4.77 2.75; C -1.52 9.91 1.30; O -1.56 10.53 2.30; C 1.12 8.94 1.83; O 0.88 9.03 2.95; C 9.09 2.61 2.07; O 8.87 2.77 3.18; C 11.28 3.05 0.61; O 11.23 2.49 1.75"}}], "denser_layers": "The search stopped once further copies bound over 3.5 eV more weakly than a lone one on PET-MAD. The last rows may lie past any real saturation.", "lower_structures": ["In rev-vdW-DF2, with 22 in the cell, a start in which one of the slab's atoms left its site ended 2.25 eV a cell lower, so that layer is at best metastable."], "whether_the_methods_agree_on_further_copies": {"margin_eV": 0.05, "on_each_member's_sign": {"agree": 3, "disagree": 0}, "on_each_pair's_order": {"agree": 3, "disagree": 0}}, "doubts": ["Some of these results are doubtful; see the notes after them."], "notes_on_the_results": {"doubts": ["The layer of 1 has no spin in r²SCAN+rVV10, which would make the slab a stronger magnet. Its energy includes rev-vdW-DF2's change with spin less the clean slab's, of -0.01 eV.", "The layer of 1 had the program's warning on its electronic state: unconfirmed state.", "The layer of 4 has no spin in r²SCAN+rVV10, which would make the slab a stronger magnet. Its energy includes rev-vdW-DF2's change with spin less the clean slab's, of -0.02 eV.", "The layer of 6 has no spin in r²SCAN+rVV10, which would make the slab a stronger magnet. Its energy includes rev-vdW-DF2's change with spin less the clean slab's, of -0.01 eV.", "The layer of 22 has no spin in r²SCAN+rVV10, which would make the slab a stronger magnet. Its energy includes rev-vdW-DF2's change with spin less the clean slab's, of -0.01 eV.", "The layer of 10 has no energy. In DFT a copy broke up.", "The layer of 12 has no energy. In DFT a copy broke up.", "The layer of 14 has no energy. In DFT a copy broke up.", "The layer of 18 has no energy. In DFT a copy broke up.", "The layer of 19 has no energy. In DFT a copy broke up.", "The layer of 21 has no energy. In DFT a copy broke up.", "With 22 in the cell, atoms of the slab move by up to 0.9 Å, which the listed structures don't show. So those energies include a lifting of atoms or a rebuilding of the face, which wasn't searched for itself. They can lie several eV a cell above the lowest, so no further copy's energy is listed between such a row and the next."]}, "run_times": ["a search for a fragment's layers with the learned potential PET-MAD (134 atoms): 6,047 s on 16 vCPUs (AMD EPYC).", "anneals by molecular dynamics, and relaxations with a learned potential, and not DFT, 10 runs (92 to 134 atoms): 100 to 152 s each on one shared H100.", "relaxations with a learned potential, and not DFT, 10 runs (92 to 134 atoms): 1 to 10 s each on one shared H100.", "rev-vdW-DF2 relaxation of a slab in our DFT code, 52 runs (90 to 134 atoms): 360 to 4,299 s each on 16 vCPUs (AMD EPYC, Intel Xeon).", "rev-vdW-DF2 single point on a slab in our DFT code, with a search for lower electronic states, 9 runs (90 to 134 atoms): 38 to 9,352 s each on 16 vCPUs (AMD EPYC, Intel Xeon).", "r²SCAN+rVV10 single point on a slab in our DFT code, with a search for lower electronic states, 5 runs (90 to 134 atoms): 201 to 334 s each on 16 vCPUs (AMD EPYC, Intel Xeon).", "optB88-vdW single point on a slab in our DFT code, with a search for lower electronic states, 3 runs (90 to 98 atoms): 584 to 911 s each on 16 vCPUs (AMD EPYC).", "RPBE single point on a slab in our DFT code, with a search for lower electronic states, 3 runs (90 to 98 atoms): 1,175 to 1,821 s each on 16 vCPUs (AMD EPYC).", "rev-vdW-DF2 force constants of an adsorbate by finite differences in our DFT code, 4 runs (92 to 134 atoms): 613 to 1,819 s each on 16 vCPUs (AMD EPYC, Intel Xeon).", "rev-vdW-DF2 single point on a slab in our DFT code, with a search for lower electronic states, 2 runs (102 to 134 atoms): 635 to 1,236 s each on 32 vCPUs (Intel Xeon).", "optB88-vdW single point on a slab in our DFT code, with a search for lower electronic states, 2 runs (102 to 134 atoms): 451 to 646 s each on 32 vCPUs (Intel Xeon).", "RPBE single point on a slab in our DFT code, with a search for lower electronic states, 2 runs (102 to 134 atoms): 512 to 1,004 s each on 32 vCPUs (AMD EPYC, Intel Xeon)."]}